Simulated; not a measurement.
{"formula": "BaVO3", "space_group": "Pm-3m", "property": "phonon-limited electrical resistivity", "method": {"name": "An attempt at harmonic phonons and their coupling to the electrons by linear response in r²SCAN, without spin–orbit coupling, and then at the Boltzmann equation, whose result our own script scales to the converged plasma energy", "program": "dft", "known_error": "In our tests it gave 0.35 to 1.6 times the measured resistivities of 37 compounds, and typically 0.85 times."}, "notes": ["Spin fluctuations are left out, and if they are strong here they would add to the resistivity.", "The remaining notes are on the crystal's structure and ground state.", "A real form can lie above another if it is made at high pressure or temperature. DFT can also misrank two forms, as r²SCAN puts rutile above anatase, and hcp Co above bcc.", "Without a U, r²SCAN can turn an insulating oxide or halide with moments into a metal.", "r²SCAN can give a metal moments that are too large, or that the real one lacks, and can choose the wrong order."], "caution": "Some of these results are doubtful; see the notes after them.", "values": {"resistivity_300K_microohm_cm": null}, "structure": {"cell": {"a": 3.935}, "sites": [["Ba", "1a", 0, 0, 0], ["V", "1b", 0.5, 0.5, 0.5], ["O", "3c", 0, 0.5, 0.5]], "relaxed_in": "r²SCAN", "starting_structure": "a calculated one from the Materials Project"}, "ground_state": {"method": "r²SCAN", "program": "dft", "energy_above_hull_meV_per_atom": 78, "magnetic_order": "ferromagnetic"}, "notes_on_the_results": {"notes": ["No value is given. The ground state has moments, which a run in PBEsol didn't keep, and this calculation is of the crystal without them.", "The run's numbers follow all the same. They may be far off.", "The DFT code relaxed the crystal again in r²SCAN, where its volume is 0.9% smaller. Linear response gave its harmonic phonons and their coupling to the electrons, on a mesh that stands for a supercell 12 Å wide. The electrons' smearing of 0.4 eV, with which the phonons were calculated, can hide a weak charge-density wave. For the sums over the Fermi surface, the phonons and their coupling were interpolated onto a much denser mesh.", "By the Boltzmann equation, phonons give a perfect crystal 24.9 μΩ cm at 300 K.", "Carriers, in r²SCAN: a plasma energy of 3.99 eV, 0.35 states per eV per atom at the Fermi level, and a root mean square speed of 0.46 × 10⁶ m/s.", "Scattering: λ = 0.32, and λ_tr = 0.40 with each collision counted by how much it turns the current. Half of λ_tr comes from phonons under 37.0 meV. The lifetime, by Drude's formula, is 12.4 fs.", "In μΩ cm, the resistivity is 1207 λ_tr over the square of the plasma energy in eV, times 0.84 for how fully 300 K excites the phonons, and times 0.98 for the rest: the current favours the states that scatter least, and the bands change within kT of the Fermi level. With only the temperature and the phonons' excitation changed, as in Ziman's formula, it rises by 0.445% per K at 300 K, and falls to 1.7 μΩ cm at 77 K, where that formula errs high. Half of the resistivity at 77 K comes from phonons under 15.5 meV.", "The mean free path, weighted by the current, is 5.80 nm. A square wire 8 nm wide along an edge of the cubic cell would have 34.3 μΩ cm, if its walls scatter every electron diffusely. Wires in other directions may differ: in our two tests on cubic metals, they gave up to 7% more in NiAl, and about twice as much in ReO₃.", "By Drude's formula, the resistivity is scaled from the plasma energy on the Fermi surface's mesh to the converged one. The mean free path isn't scaled, and its change with the mesh isn't given. With an eighth of the points on the mesh for the Fermi surface, the resistivity comes out 3% lower, and the wire's differs by 1%. The full mesh's density of states is within 3% of the converged one. The phonons' own mesh wasn't refined. The phonons were calculated directly at none of the wavevectors that would double the primitive cell, so an instability there could be missed.", "The remaining notes are on the crystal's structure and ground state.", "Another structure of this formula, one built by analogy with a form of BaMnO₃, in space group R-3m, lies 20 meV per atom below the crystal.", "The V ions lie on a symmetry axis and, by a rough count from the net moment, may have their d level partly filled, and no run started from a Jahn–Teller distortion that alternates from ion to ion. So r²SCAN could have missed a gap that needs such a distortion, or an order of the orbitals or charges."]}, "run_times": {"this_property": ["r²SCAN single point, 2 runs (5 atoms): 6 s (128 k-points) and 8 s (1,458 k-points) on 4 vCPUs (AMD EPYC).", "r²SCAN relaxation (5 atoms, 686 k-points, 5 steps): 9 s on 4 vCPUs (AMD EPYC).", "r²SCAN DFPT electron–phonon coupling with its ground state, Boltzmann resistivity and Eliashberg equations (5 atoms, 9×9×9 k-mesh, 3×3×3 q-mesh, 26×26×26 fine k- and q-mesh): 11 min on 16 vCPUs (AMD EPYC).", "Together these used 3.0 vCPU-hours."]}}